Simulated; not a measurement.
{"formula": "Bi3Te2S", "space_group": "P-3m1", "property": "a calculation that gave no result", "of": {"calculation": "a search for hops corrected by DFT", "settings": {"ion": "S", "by": "vacancy", "directions": 1}}, "method": {"name": "a search for hops corrected by DFT, for the crystal as relaxed in r²SCAN+rVV10", "program": "UPET 0.3.1, and the DFT code"}, "notes": ["The remaining notes are on the crystal's structure and ground state.", "The ground state's two gaps alone don't show whether spin–orbit coupling has inverted the bands."], "caution": "The crystal's structure or ground state is in some doubt; see the notes after the results.", "structure": {"cell": {"a": 4.317, "c": 24.045}, "sites": [["Bi", "2c", 0, 0, 0.1038], ["Bi", "2d", "1/3", "2/3", 0.2764], ["Bi", "2d", "1/3", "2/3", 0.5354], ["Te", "2c", 0, 0, 0.3502], ["Te", "2d", "1/3", "2/3", 0.8092], ["S", "2d", "1/3", "2/3", 0.0529]], "relaxed_in": "r²SCAN+rVV10", "starting_structure": "a calculated one from the Materials Project"}, "ground_state": {"method": "r²SCAN+rVV10", "program": "dft", "energy_above_hull_meV_per_atom": 53, "magnetic_order": "none"}, "notes_on_the_results": {"notes": ["No barrier is given for S by vacancies, since DFT didn't settle the saddle in 10 steps from the learned potential's structure. The search ran in the learned potential PET-MAD, in a supercell of 108 atoms that repeats every 13.0 Å, with the crystal's lattice held. The vacancy is neutral, since the crystal is a metal. Energies are counted from the vacancy's lowest form, and the potential's values, with the same correction for the cell's size, are in brackets. Those values and all of the potential's other figures below come from structures that the potential relaxed and DFT didn't. The hop calculated in r²SCAN+rVV10 is one of 3.56 Å, with its saddle at 0.50 eV (0.34). DFT's steps broke off before they had settled the saddle at 0.50 eV, so that energy is only the last step's, and is no result. The potential's own energies, on structures that it relaxed and DFT didn't, give 0.34 eV. Taken as they stand, DFT's give a path in the ab plane at 0.50 eV, which includes −0.06 eV for the cell's size, from structures that the potential relaxed and DFT didn't. That figure comes from a run that broke down, so it is no result. In the supercell the potential has 0.39 eV for the saddle that limits its own easiest path, and on the same structures, with no atom moved, a second potential, PET-OMat, has 0.58 eV.", "The remaining notes are on the crystal's structure and ground state.", "Another structure of this formula, one built by analogy with a form of Bi₃Te₂Se, in space group P-3m1 too but with its atoms arranged differently, lies 48 meV per atom below the crystal.", "The ground state's bands, in r²SCAN+rVV10, touch or overlap only slightly, and that functional can close a real gap."]}, "run_times": {"this_calculation": ["The learned potential PET-MAD, relaxations and nudged elastic bands for a vacancy's hops, then single points of the smaller cell in PET-OMat (107 atoms, at least 1 path, minima and saddles relaxed again with 323 atoms): 3.4 min on 16 vCPUs (AMD EPYC).", "The learned potential PET-MAD, finite-difference Hessian to precondition DFT's steps, 2 runs (107 atoms): 68 to 69 s each on 4 vCPUs (Intel Xeon).", "r²SCAN+rVV10 single point, 14 runs (107 atoms, 36 k-points): 3.2 to 13 min each on 16 vCPUs (AMD EPYC), summing to 2.0 h.", "Together these used 32 vCPU-hours."]}}